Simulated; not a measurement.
{"title": "the dangling bond of (*Si)₃Si• taking Cl from Cl₂, on Si(111), with one H on each top Si atom", "sort": "a dangling bond's halogenation", "process": "chemical etching, by neutral molecules or atoms in a vacuum, with no ions, light or solvent", "equation": "(*Si)₃Si• + Cl₂(g) → (*Si)₃SiCl + Cl(g)", "notation": "A star marks an atom that is bound to the rest of the solid, a dot a dangling bond, and (g) one molecule or atom in the gas.", "surface": "Si(111), with one H on each top Si atom. On the reacting Si atom, H was taken off, which leaves a dangling bond.", "molecules": ["Cl₂, chlorine"], "series": [{"series": "A dangling bond takes a halogen from a molecule (the surface: Si(111), with one H on each top Si atom; the site: 1; the atom's end groups: none; the atom's bonds to the solid: 3)", "what_changes": "the etchant", "here": "Cl₂"}, {"series": "A dangling bond takes a halogen from a molecule (the etchant: Cl₂; the atom's end groups: none; the atom's bonds to the solid: 3)", "what_changes": "the surface and its site", "here": "Si(111), with one H on each top Si atom; site 1; (*Si)₃Si"}], "method": {"slab": "The slab was cut from the bulk crystal, with 3 bilayers and an H-capped back. The lowest bilayer and its H are held. For this record DFT relaxed all but the 27 held atoms of the slab's 71 (Si₅₄H₁₇), in a periodic cell of 11.53 by 11.53 Å at 120° (1.15 nm²) that is 27.5 Å high. The cell's sides and the held atoms' places were set beforehand, with our DFT code, another plane-wave PAW code.", "dft": "Plane-wave PAW DFT in VASP 6.6.1, with a cutoff of 500 eV, a 2×2 mesh of k-points shifted from Γ by 0.5 and 0.5 of a step, Gaussian smearing of 0.01 eV and a dipole correction. Each gas is one molecule in a box, at the same cutoff. The PAW datasets are VASP's Cl_h, H_GW and Si, whose projectors are applied in real space on slabs. Structures were converged on r²SCAN+rVV10's own forces, to 0.03 eV/Å unless a doubt says otherwise, by our optimiser, in which a learned potential only chooses the next point. Each energy is then a single point from a fresh start, with its total moment held at a whole number. Where a closed shell on a slab had orbitals that polarise easily, or a narrow gap, a start with opposed moments was tried too, and a triplet if that won, if the gap was narrow or, in r²SCAN+rVV10, if one atom had filled and empty levels close together. A molecule with a small gap was tried at other total moments. Other methods began from r²SCAN+rVV10's moments, and on a slab kept an open shell's total. The lowest state is given, and that search can miss a lower one. The values in HSE06-D3(BJ), rev-vdW-DF2 and RPBE are such single points on r²SCAN+rVV10's structures, and not those methods' own minima or saddles. RPBE has no dispersion term, so can put a state that dispersion binds, as it does a large adsorbed molecule, far too high. Short launches in RPBE start each run, seed its spins, and print the charges of r²SCAN+rVV10's orbitals, which they then hold still. Their energies and forces, of which VASP can warn, aren't used. HSE06's exact exchange is on VASP's coarser grid (PRECFOCK = Fast), which by an estimate puts about 1% of such cases off by 0.02 to 0.05 eV, or over 10% of a small value.", "search": "Paths were searched with the potential PET-MAD (PET-MAD-S 1.6, learned from r²SCAN without spin), with D3(BJ) added. From 1 choice of reacting atoms it relaxed 80 poses with the bonds half made, tried to climb from 16 of them to saddles, and drove the bonds from 10 other starts, and found 10 paths, repeats included. One of the lowest paths was then tried in DFT. A lower path, or another reaction altogether, may exist. Any barrier between the gas and the path's start wasn't searched for in DFT. Beside those counts, a second search from 40 new starts, with another learned potential, offered DFT no further path. The lowest product was also sought by a second search, from new starts.", "zero_point_terms": "They are harmonic, from the vibrations of 6 atoms at and around the reacting bonds, with all the others held. DFT's are from central differences of 0.03 Å, which soften the turning of an X–H, so that a free H₂'s or HF's reads up to about 200i cm⁻¹. "}, "known_errors": ["For five abstractions of H from silanes and germane by H or Br atoms in the gas, whose measured activation energies are 0.03 to 0.22 eV, r²SCAN+rVV10 and HSE06-D3(BJ) gave no barrier, and CCSD(T) on r²SCAN+rVV10's paths was 67% too low, so all missed our mark. These checks, and any counts of repeated searches, are from calculations in our DFT code, another code. The quickest 26 of 28 steps that were searched afresh in both codes had the same sort of outcome, though in one a search found only a part of the path. Their r²SCAN+rVV10 barriers and other energies differed by a mean 0.018 eV (under 2%), and by at most 0.05 eV but for two reaction energies (0.13 and 0.28 eV), whose searches probably found different products. The other 2 weren't compared.", "In a random 44 steps with a whole barrier, a harder search from another seed moved that by a mean 0.04 eV (3%), and lowered no highest saddle by over 0.05 eV, but in two it found only a barrier 0.3 or 0.5 eV (5 or 48%) higher. Of eight with a partial or stray path, it lowered one by 1.05 eV (75% of those barriers' mean). Of 11 with no barrier, it gave a saddle in one. ", "Energies are electronic ones, extrapolated to no smearing, with no zero-point, thermal or entropy terms and no spin–orbit coupling. They hold for this slab and coverage, and the slab's size wasn't varied for this case."], "doubts": ["Semilocal DFT spreads an unpaired electron too widely, which usually lowers a radical's barriers, and can remove them.", "Spin–orbit coupling is left out. It would lower the freed halogen atom, so the reaction energy is too high, and more so for Br than for Cl.", "Some of these results are doubtful; see the notes after them."], "reacting_bonds": {"mechanism_searched": "The reacting Si atom takes Cl from the molecule, whose rest leaves as a radical.", "site_and_mechanism": "directly", "bonds_to_form": ["Si46–Cl72"], "bonds_to_break": ["Cl72–Cl73"]}, "outcome": "No barrier was found along this path. DFT followed it downhill to the reacted state. It starts 0.23 eV below the reactants apart, with the gas's nearest atom 3.7 Å from one of the surface's. The gas can also stay whole, as the adsorbed complex, and the barrier from that is unknown. The step's largest rise is from the path's end to the products apart.", "values": [{"quantity": "barrier from the path's start to its end", "definition": "No saddle was found, in r²SCAN+rVV10. The other methods didn't test that.", "eV": {"r²SCAN+rVV10": 0.0}}, {"quantity": "largest rise, with further reactions", "definition": "Each method's own largest rise from one state to a later one, between the reactants and the products, among the states that it calculated. In r²SCAN+rVV10 it's from the path's end to the products apart. It isn't that of the equation as written, since other bonds have changed too (in the path's end, Si47–Cl73 formed).", "eV": {"r²SCAN+rVV10": 1.54, "HSE06-D3(BJ)": 1.55, "rev-vdW-DF2": 1.6, "RPBE": 1.14}, "agreement": "The slab's 3 methods with dispersion span 0.06 eV, or 4% of r²SCAN+rVV10's value.", "zero_point_term_to_add_eV": {"r²SCAN+rVV10": -0.04}}, {"quantity": "adsorption energy", "definition": "The energy of the adsorbed complex less that of the reactants apart. It's negative where the gas binds, before it reacts. Only places near the reacting sites were searched.", "eV": {"r²SCAN+rVV10": -0.26, "HSE06-D3(BJ)": -0.28, "rev-vdW-DF2": -0.29, "RPBE": 0.15}, "agreement": "The slab's 3 methods with dispersion agree on the sign, and span 0.03 eV, or 12% of r²SCAN+rVV10's value. RPBE, without dispersion, has the opposite sign to r²SCAN+rVV10.", "zero_point_term_to_add_eV": {"r²SCAN+rVV10": 0.01}}, {"quantity": "reaction energy", "definition": "The energy of the products apart less that of the reactants apart. It's negative where the step releases energy. The surface after was relaxed from this path's end, and may not be in its lowest form.", "eV": {"r²SCAN+rVV10": -1.72, "HSE06-D3(BJ)": -1.67, "rev-vdW-DF2": -1.49, "RPBE": -1.32}, "agreement": "The slab's 3 methods with dispersion agree on the sign, and span 0.23 eV, or 13% of r²SCAN+rVV10's value. RPBE, without dispersion, has the same sign as r²SCAN+rVV10.", "zero_point_term_to_add_eV": {"r²SCAN+rVV10": 0.01}}, {"quantity": "reaction energy before anything leaves, with further reactions", "definition": "The energy of the path's end less that of the reactants apart. It isn't that of the equation as written, since other bonds have changed too (in the path's end, Si47–Cl73 formed).", "eV": {"r²SCAN+rVV10": -3.27, "HSE06-D3(BJ)": -3.22, "rev-vdW-DF2": -3.1, "RPBE": -2.46}, "agreement": "The slab's 3 methods with dispersion agree on the sign, and span 0.17 eV, or 5% of r²SCAN+rVV10's value. RPBE, without dispersion, has the same sign as r²SCAN+rVV10.", "zero_point_term_to_add_eV": {"r²SCAN+rVV10": 0.05}}, {"quantity": "desorption energy of what leaves, with further reactions", "definition": "The energy of the products apart less that of the path's end. It includes the surface's relaxation afterwards, and no barrier to it was searched for. It isn't that of the equation as written, since other bonds have changed too (in the path's end, Si47–Cl73 formed).", "eV": {"r²SCAN+rVV10": 1.54, "HSE06-D3(BJ)": 1.55, "rev-vdW-DF2": 1.6, "RPBE": 1.14}, "agreement": "The slab's 3 methods with dispersion agree on the sign, and span 0.06 eV, or 4% of r²SCAN+rVV10's value. RPBE, without dispersion, has the same sign as r²SCAN+rVV10.", "zero_point_term_to_add_eV": {"r²SCAN+rVV10": -0.04}}], "notes": ["A separate search over sites and conformers found no product of this equation alone that lies more than 0.05 eV below this path's."], "states": {"about": "All of these are r²SCAN+rVV10's, unless a key names another method. An atom's number is its place in the cell, and a bonded neighbour is any atom within about 1.3 times the sum of the covalent radii, which at a saddle can be a mere contact. Energies count from the surface before the step, with any arriving gas far away. An atom's moment is that within its Voronoi cell. A slab's gap and edges are those of the whole thin slab at its k-points, surface states and underside included, so they aren't the material's own. Those points omit Γ, so they can overstate even the slab's gap, and serve only to compare states. Where a molecule has no bound empty level, its LUMO is a state of its box. The dipole is the whole cell's, and is positive where its positive end is on top. Bader's charges are left out where their basins were doubtful, and on a slab with covalent bonds between like atoms, where their signs can mislead. Hirshfeld's are on another scale, and are usually several times smaller. ", "in_order": [{"state": "the surface before the step", "is": "a minimum", "bonded_neighbours_Å": {"Si46": "Si45 2.33, Si37 2.33, Si43 2.33"}, "hirshfeld_charges_e": {"Si46": 0.02}, "moments_muB": {"cell": 1.0, "Si46": 0.67}, "gap_eV": {"r²SCAN+rVV10": 1.1, "HSE06-D3(BJ)": 1.49}, "band_edges_from_the_vacuum_eV": {"r²SCAN+rVV10": {"highest_filled": -5.06, "lowest_empty": -3.96}, "HSE06-D3(BJ)": {"highest_filled": -5.3, "lowest_empty": -3.8}}, "dipole_e_Å": -0.01}, {"state": "the arriving gas", "is": "a molecule of Cl₂", "lengths_Å": {"Cl72–Cl73": 1.99}, "bonded_neighbours_Å": {"Cl72": "Cl73 1.99", "Cl73": "Cl72 1.99"}, "hirshfeld_charges_e": {"Cl72": 0.0, "Cl73": 0.0}, "homo_lumo_gap_eV": {"r²SCAN+rVV10": 3.5, "HSE06-D3(BJ)": 4.8}}, {"state": "the adsorbed complex", "is": "a minimum off the path, the lowest that was found with the gas whole, which may lie at another site", "energy_eV": -0.26, "lengths_Å": {"Cl72–Cl73": 2.02, "Cl73–H69": 2.26, "Cl73–Si52": 3.27}, "bonded_neighbours_Å": {"Si52": "H69 1.51, Si40 2.34, Si43 2.35, Si42 2.35", "H69": "Si52 1.51", "Cl72": "Cl73 2.02", "Cl73": "Cl72 2.02"}, "hirshfeld_charges_e": {"Si52": 0.06, "H69": -0.08, "Cl72": -0.01, "Cl73": 0.05}, "moments_muB": {"cell": 1.0, "Si46": 0.65}, "gap_eV": {"r²SCAN+rVV10": 1.02, "HSE06-D3(BJ)": 1.53}, "dipole_e_Å": -0.09}, {"state": "the path's start", "is": "no minimum, but the point from which DFT's free relaxation began, as the potential's search placed it", "energy_eV": -0.23, "lengths_Å": {"Si46–Cl72": 3.66, "Cl72–Cl73": 2.02}}, {"state": "the path's end", "is": "a minimum", "energy_eV": -3.27, "lengths_Å": {"Si46–Cl72": 2.08, "Cl72–Cl73": 4.2}, "bonded_neighbours_Å": {"Si46": "Cl72 2.08, Si43 2.34, Si45 2.35, Si37 2.35", "Cl72": "Si46 2.08", "Cl73": "Si47 2.11"}, "hirshfeld_charges_e": {"Si46": 0.09, "Cl72": -0.09, "Cl73": -0.09}, "moments_muB": {"cell": 1.0, "Si38": 0.49}, "gap_eV": {"r²SCAN+rVV10": 0.72, "HSE06-D3(BJ)": 1.05}, "dipole_e_Å": -0.27, "other_bonds_since_the_reactants": "Si47–Cl73 formed, and Si38–Si47 parted"}, {"state": "the surface after the step", "is": "a minimum", "lengths_Å": {"Si46–Cl72": 2.09}, "bonded_neighbours_Å": {"Si46": "Cl72 2.09, Si45 2.34, Si37 2.35, Si43 2.35", "Cl72": "Si46 2.09"}, "hirshfeld_charges_e": {"Si46": 0.09, "Cl72": -0.1}, "gap_eV": {"r²SCAN+rVV10": 1.43, "HSE06-D3(BJ)": 1.85}, "band_edges_from_the_vacuum_eV": {"r²SCAN+rVV10": {"highest_filled": -5.26, "lowest_empty": -3.83}, "HSE06-D3(BJ)": {"highest_filled": -5.5, "lowest_empty": -3.65}}, "dipole_e_Å": -0.13}, {"state": "the leaving gas", "is": "an atom of Cl", "bonded_neighbours_Å": {"Cl73": "none"}, "hirshfeld_charges_e": {"Cl73": 0.0}, "moments_muB": {"molecule": 1.0, "Cl73": 1.0}}]}, "structures": {"about": "Positions in Å of the reacting groups and the atoms that hold them, with the vacuum along +z. The minima and saddles are r²SCAN+rVV10's. The slab is periodic in its plane, so two bonded atoms may be printed a cell apart.", "the path's start": "Si37 5.78 5.55 13.79; Si43 1.92 5.55 13.79; Si45 3.85 2.21 13.79; Si46 3.85 4.43 14.48; Si47 1.93 7.77 14.54; Cl72 3.57 4.65 18.12; Cl73 2.85 5.28 19.89", "the path's end": "Si37 5.76 5.54 13.76; Si43 1.90 5.54 13.83; Si45 3.82 2.19 13.77; Si46 3.84 4.42 14.52; Si47 1.58 7.56 15.00; Cl72 3.88 4.41 16.60; Cl73 0.58 7.00 16.78"}, "notes_on_the_results": {"doubts": ["By the path's end, Si47–Cl73 formed, and Si38–Si47 parted too. The equation doesn't show that, and the energies include it."]}, "run_times": ["r²SCAN+rVV10 relaxation in VASP, with the learned potential PET-MAD choosing the steps (71 atoms): 1,176 s on 16 vCPUs (AMD EPYC).", "r²SCAN+rVV10 single point in VASP, after a rough start in RPBE, 9 runs (71 to 73 atoms): 345 to 561 s each on 32 vCPUs (AMD EPYC, Intel Xeon).", "search for the step's paths with the learned potential PET-MAD and D3(BJ) (73 atoms): 522 s on 16 vCPUs (AMD EPYC).", "starts for a second search with the learned potential PET-MAD and D3(BJ) (73 atoms): 223 s on 8 vCPUs (AMD EPYC).", "searches for saddles and their ends with a learned potential, and not DFT (73 atoms): 186 s on one shared H100.", "r²SCAN+rVV10 relaxation in VASP, with the learned potential PET-MAD choosing the steps, 6 runs (71 to 73 atoms): 513 to 5,956 s each on 32 vCPUs (AMD EPYC, Intel Xeon).", "r²SCAN+rVV10 relaxation of a molecule in VASP, with the learned potential PET-MAD choosing the steps, 2 runs (1 to 2 atoms): 92 to 99 s each on 8 vCPUs (AMD EPYC).", "r²SCAN+rVV10 single point of a molecule in VASP, after a rough start in RPBE, 2 runs (1 to 2 atoms): 130 to 266 s each on 8 vCPUs (AMD EPYC).", "r²SCAN+rVV10 search for saddles and their ends in VASP, with the learned potential PET-MAD choosing the steps (73 atoms): 9,758 s on 32 vCPUs (Intel Xeon).", "search for the lowest product with the learned potential PET-MAD and D3(BJ) (73 atoms): 103 s on 16 vCPUs (AMD EPYC).", "first guesses at the step's saddles with the learned potential PET-MAD and D3(BJ) (73 atoms): 175 s on 16 vCPUs (AMD EPYC).", "relaxations with a learned potential, and not DFT (72 atoms): 10 s on one shared H100.", "checks of the proposed structures with the learned potential PET-MAD and D3(BJ) (73 atoms): 17 s on 8 vCPUs (AMD EPYC).", "rev-vdW-DF2 single point of a molecule in VASP, after a rough start in RPBE, 2 runs (1 to 2 atoms): 137 to 163 s each on 8 vCPUs (AMD EPYC, Intel Xeon).", "RPBE single point of a molecule in VASP, after a rough start in RPBE, 2 runs (1 to 2 atoms): 50 to 61 s each on 8 vCPUs (AMD EPYC, Intel Xeon).", "HSE06-D3(BJ) single point of a molecule in VASP, after a rough start in RPBE, 2 runs (1 to 2 atoms): 31 to 149 s each on 8 vCPUs (AMD EPYC, Intel Xeon).", "rev-vdW-DF2 single point in VASP, after a rough start in RPBE, 4 runs (71 to 73 atoms): 276 to 444 s each on 16 vCPUs (AMD EPYC, Intel Xeon).", "RPBE single point in VASP, after a rough start in RPBE, 4 runs (71 to 73 atoms): 146 to 425 s each on 16 vCPUs (AMD EPYC, Intel Xeon).", "HSE06-D3(BJ) single point in VASP, after a rough start in RPBE, 4 runs (71 to 73 atoms): 907 to 4,237 s each on 32 vCPUs (AMD EPYC, Intel Xeon).", "r²SCAN+rVV10 force constants by finite differences in VASP, 4 runs (71 to 73 atoms): 2,645 to 4,184 s each on 32 vCPUs (AMD EPYC, Intel Xeon).", "r²SCAN+rVV10 force constants by finite differences in VASP, 2 runs (1 to 2 atoms): 271 to 495 s each on 8 vCPUs (AMD EPYC, Intel Xeon)."]}